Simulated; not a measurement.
{"formula": "ScPu2Br6", "space_group": "C2/m", "property": "one free layer's structure and bands, and the energy to peel it off the crystal", "method": {"name": "r²SCAN+rVV10, with HSE06 for the gap that is marked so", "program": "dft", "known_error": "Layers with moments or a Hubbard U are all but untested against measurement, and in our tests of r²SCAN+rVV10 on others its exfoliation energies lay within the wide scatter of measurements for three crystals and 35% under the one measurement for a fourth, the gaps of 11 monolayers were on average a fifth narrower than tunnelling spectra give on a substrate (which itself narrows them), and the ionisation energies of three dichalcogenides were within 0.15 eV of the usual values on a substrate, so that with the narrow gaps their affinities came out 0.4 to 0.6 eV too large, while wide-gap BN's ionisation energy was 1.5 eV too small. Those tests were all without HSE06."}, "notes": ["Here k is in the reciprocal vectors of the layer's cell.", "The f electrons may fill other orbitals in each run in HSE06 or with spin–orbit coupling, which isn't checked, so those gaps are less sure.", "The layer's other figures leave out spin–orbit coupling.", "The free layer keeps the order of spins that it has within the crystal, and no other was tried.", "With f moments and little or no gap, the free layer can settle with other f orbitals filled than the crystal has, which isn't checked directly, and which probably made an exfoliation energy about 75% too large in one test.", "The shortest contact between the crystal's layers is Br–Br.", "The layer was relaxed with about 14 Å of vacuum between its images, keeping its symmetry, and wasn't tested for distortions or unstable vibrations. Its cell is converged to about 0.3% by its stress, with any steps made between relaxations in fixed cells.", "The space group and the ground state are the bulk crystal's, as are the sizes of the errors in the later notes, though their warnings about the method hold for the layer too.", "The remaining notes are on the crystal's structure and ground state.", "A partly filled 5f shell has several states in r²SCAN, and a calculation can end in one that is up to 0.1 eV per atom above the lowest, with another gap and another ranking of the magnetic orders.", "r²SCAN puts the filled 5f levels of plutonium too high and the empty ones too low, so the real gap may be much wider than r²SCAN's, as it was by 1.5 to 2 eV in our tests of three dioxides.", "The ground state's two gaps alone don't show whether spin–orbit coupling has inverted the bands.", "r²SCAN+rVV10 can choose the wrong magnetic order, or give one to a crystal that really has none."], "caution": "Some of these results are doubtful; see the notes after them.", "structure": {"free_layer": {"layer_group_in_its_standard_setting": "c2/m11", "cell": {"a": 3.848, "b": 10.513, "gamma": 100.54}, "columns": ["element", "x", "y", "height_Å", "moment_within_its_sphere_μB"], "atoms": [["Sc", 0.0, 0.0, 0.0, 0.47], ["Pu", 0.6776, 0.3552, -0.018, 5.33], ["Pu", 0.3224, 0.6449, 0.018, 5.33], ["Br", 0.2214, 0.4428, -2.091, -0.02], ["Br", 0.8976, 0.7953, -1.698, -0.01], ["Br", 0.5527, 0.1054, -1.598, 0.0], ["Br", 0.4473, 0.8946, 1.598, 0.0], ["Br", 0.1024, 0.2047, 1.698, -0.01], ["Br", 0.7786, 0.5572, 2.091, -0.02]], "relaxed_in": "r²SCAN+rVV10"}, "bulk_crystal": {"cell": {"a": 15.419, "b": 3.852, "c": 9.602, "beta": 107.79}, "sites": [["Sc", "2a", 0, 0, 0], ["Pu", "4i", 0.3224, 0, 0.6463], ["Br", "4i", 0.0215, 0, 0.2916], ["Br", "4i", 0.3202, 0, 0.337], ["Br", "4i", 0.3703, 0, 0.9754]], "relaxed_in": "r²SCAN+rVV10", "starting_structure": "a calculated one from the Alexandria database"}}, "values": {"exfoliation_energy_meV_per_Å2": 12.7, "exfoliation_energy_meV_per_atom": 56, "exfoliation_energy_from_a_better_stacking_meV_per_Å2": 12.9, "layer_band_gap_eV": 0.11, "layer_gap_is_direct": null, "layer_least_direct_gap_within_one_spin_eV": 0.17, "layer_least_direct_gap_at": "a point near k = (0.3, 0.35)", "layer_band_gap_hse06_eV": 0.85, "layer_band_gap_with_spin_orbit_eV": 0.0, "layer_ionisation_energy_eV": 4.09, "layer_electron_affinity_eV": 3.98, "layer_magnetic_order": "ferromagnetic", "layer_net_moment_μB_per_formula_unit": 13.0, "layer_thickness_between_outermost_nuclei_Å": 4.18, "layer_strain_when_freed_percent": {"least": -0.1, "greatest": 0.2}, "layer_spacing_in_the_crystal_Å": 6.83, "shortest_contact_between_layers_Å": 3.78}, "ground_state": {"method": "r²SCAN+rVV10", "program": "dft", "energy_above_hull_meV_per_atom": 42, "magnetic_order": "ferromagnetic"}, "notes_on_the_results": {"notes": ["By an estimate from runs of rigid layers, the crystal would gain 0.2 meV/Å² by sliding its layers to another stacking.", "The layer's gap comes out indirect, with its valence top at a point near k = (0.24, 0.35) and its conduction bottom at k = (0.5, 0), but by under 0.1 eV, too little for the method to settle.", "In HSE06, by the DFT code, at the same positions and without spin–orbit coupling, the layer's gap is 0.85 eV. The crystal's gap in HSE06 is 0.87 eV.", "In the DFT code's r²SCAN+rVV10, the layer's gap is none, or under 0.05 eV, with spin–orbit coupling and 0.11 eV without. The run with the coupling was started with the spins along the layer's normal. The coupling may have inverted the bands, which wasn't tested.", "The remaining notes are on the crystal's structure and ground state.", "The ground state's moments on plutonium are the spins alone, without the orbital moments that spin–orbit coupling brings. The real moments on plutonium, and their order, may be quite different, or they may vanish."]}, "run_times": {"this_property": ["r²SCAN+rVV10 single point, 7 runs (9 atoms, 144 k-points, spin-polarised): 40 to 92 s each on 16 vCPUs, summing to 6.8 min.", "r²SCAN+rVV10 single point, 2 runs (9 atoms, 24 k-points, spin-polarised, cell with vacuum): 3.8 to 5.7 min each on 4 vCPUs (Intel Xeon).", "r²SCAN+rVV10 relaxation in a fixed cell, 5 runs (9 atoms, 24 k-points, spin-polarised, cell with vacuum): from 59 s to 1.7 min (both of those: 4 steps) on 16 vCPUs (AMD EPYC), summing to 6.2 min.", "r²SCAN+rVV10 single point with band energies, 7 runs (9 atoms, spin-polarised): from 39 s (24 k-points, bands at 15 k-points, cell with vacuum) to 1.8 min (24 k-points, bands at 41 k-points, cell with vacuum) on 16 vCPUs, summing to 6.8 min.", "HSE06 single point with band energies, 3 runs (9 atoms, 12 k-points, spin-polarised): from 16 min (bands at 8 k-points) to 29 min (bands at 4 k-points) on 32 vCPUs (Intel Xeon), summing to 62 min.", "HSE06 single point with band energies, 3 runs (9 atoms, 36 k-points, spin-polarised): from 5.2 min to 13 min (both of those: bands at 5 k-points) on 16 vCPUs (AMD EPYC), summing to 27 min.", "PBEsol+U single point, 4 runs (9 atoms, spin-polarised): from 16 s (10 k-points) to 51 s (5 k-points, cell with vacuum) on 4 vCPUs (Intel Xeon), summing to 2.2 min.", "PBEsol+U search for the lowest filling of the orbitals, 2 runs (9 atoms, spin-polarised, light settings): 57 s (10 k-points) and 2.4 min (5 k-points, cell with vacuum) on 4 vCPUs (Intel Xeon).", "r²SCAN+rVV10+SOC single point with band energies (9 atoms, 20 k-points, bands at 17 k-points): 3.3 min on 16 vCPUs (AMD EPYC).", "Together these used 47 vCPU-hours."]}}